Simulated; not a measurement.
{"formula": "K2PtS15", "space_group": "Cc", "property": "relaxed structure and formation energy", "method": {"name": "r²SCAN+rVV10", "program": "dft", "known_error": "On compounds with a large volume per atom in our tests, it missed measured formation enthalpies by 0.06 eV per atom and volumes by 1.7% on average. Its competing phases and elements may have used one too. Put on one zero, their energies agreed within 0.13 meV per atom in nine of ten, but about one magnetic run in fifty ended in another state."}, "notes": ["DFT took every step of the relaxation. No distortion of lower symmetry was looked for, except any that an order of spins or orbitals brings, so the crystal may be unstable against one.", "The values with spin–orbit coupling rest on a further run, with no atom moved. All the others leave it out.", "The hull is built from a list of measured and predicted phases of these elements, in the same method. Most of those were relaxed by a learned potential and then loosely by DFT, which in a few left the potential's cell as it was.", "In our tests the cohesive energies of 22 transition metals missed by 0.4 eV per atom on average, and a compound carries its elements' errors in proportion.", "A label such as K1 counts that element's sites, in the structure's order.", "The formation energy is relative to bcc K, fcc Pt and orthorhombic S₈.", "Our list of phases has no other structure of this formula, so none was compared.", "The gap in r²SCAN+rVV10 is typically 20 to 30% too narrow, by our tests."], "caution": "Some of these results are doubtful; see the notes after them.", "structure": {"cell": {"a": 14.998, "b": 9.765, "c": 12.235, "beta": 92.16}, "sites": [["K", "4a", 0, 0.0643, 0], ["K", "4a", 0.0979, 0.3386, 0.2425], ["Pt", "4a", 0.2224, 0.2869, 0.6036], ["S", "4a", 0.0706, 0.2897, 0.8238], ["S", "4a", 0.0912, 0.3996, 0.526], ["S", "4a", 0.1493, 0.0782, 0.6535], ["S", "4a", 0.1877, 0.376, 0.7815], ["S", "4a", 0.232, 0.0851, 0.1388], ["S", "4a", 0.2387, 0.124, 0.9714], ["S", "4a", 0.2444, 0.2074, 0.4208], ["S", "4a", 0.292, 0.4983, 0.5507], ["S", "4a", 0.3198, 0.035, 0.425], ["S", "4a", 0.3283, 0.4057, 0.1921], ["S", "4a", 0.3658, 0.1993, 0.6648], ["S", "4a", 0.3998, 0.3042, 0.8035], ["S", "4a", 0.4445, 0.4953, 0.7505], ["S", "4a", 0.4674, 0.1136, 0.2365], ["S", "4a", 0.4796, 0.1928, 0.0798]], "relaxed_in": "r²SCAN+rVV10", "before_relaxation": {"source": "a calculated one from the Materials Project", "space_group": "Cc", "cell": {"a": 15.242, "b": 9.943, "c": 12.592, "beta": 91.81}, "sites": [["K", "4a", 0, 0.0598, 0], ["K", "4a", 0.1028, 0.3396, 0.2579], ["Pt", "4a", 0.2225, 0.2857, 0.61], ["S", "4a", 0.0701, 0.2902, 0.8228], ["S", "4a", 0.0944, 0.3985, 0.5342], ["S", "4a", 0.1484, 0.08, 0.6539], ["S", "4a", 0.1865, 0.3709, 0.7834], ["S", "4a", 0.2289, 0.0803, 0.1381], ["S", "4a", 0.2366, 0.1154, 0.9756], ["S", "4a", 0.2463, 0.2102, 0.4313], ["S", "4a", 0.2938, 0.4925, 0.5601], ["S", "4a", 0.3179, 0.0394, 0.4328], ["S", "4a", 0.3312, 0.4122, 0.1954], ["S", "4a", 0.3628, 0.1984, 0.6711], ["S", "4a", 0.3977, 0.3026, 0.8034], ["S", "4a", 0.4442, 0.4882, 0.7512], ["S", "4a", 0.4708, 0.1114, 0.2379], ["S", "4a", 0.4835, 0.1881, 0.0863]]}}, "values": {"formation_energy_eV_per_atom": -0.34, "energy_above_hull_meV_per_atom": 15, "cohesive_energy_eV_per_atom": 3.35, "band_gap_eV": 1.99, "gap_is_direct": false, "least_direct_gap_eV": 2.04, "density_g_per_cm3": 2.8, "volume_Å3_per_atom": 24.87, "magnetic_order": "none", "formation_energy_with_spin_orbit_eV_per_atom": -0.339, "band_gap_with_spin_orbit_eV": 1.99, "least_direct_gap_with_spin_orbit_eV": 2.03, "dimensions_of_bonding": 3, "is_polar": true, "nearest_neighbours_Å": {"S–S": 2.02, "Pt–S": 2.4, "K–S": 3.12}, "neighbours": {"K1": "11 S at 3.19 to 3.87 Å [1 more S at 4.26 Å]", "K2": "10 S at 3.12 to 3.79 Å [1 more S at 3.99 Å]", "Pt": "6 S (2 at 2.40, 2 at 2.41 and 2 at 2.42 Å) [PtS₆ octahedron, angles 82 to 97°]", "S1, S5, S6, S10 and S14": "2 S at 2.02 to 2.09 Å (101 to 108° apart) and 1 K at 3.28 to 3.66 Å", "S2 and S11": "1 S at 2.03 Å, 1 Pt at 2.41 to 2.42 Å (S–S–Pt 106 to 110°) and 2 K at 3.52 to 3.71 Å", "S3, S4, S7 and S8": "1 S at 2.02 to 2.03 Å, 1 Pt at 2.40 to 2.42 Å (S–S–Pt 106 to 111°) and 1 K at 3.12 to 3.30 Å", "S9": "2 S at 2.03 and 2.06 Å (107° apart)", "S12": "2 S at 2.03 and 2.09 Å (105° apart) and 2 K at 3.39 and 3.77 Å", "S13": "2 S at 2.09 Å (104° apart) and 2 K at 3.21 and 3.26 Å", "S15": "2 S at 2.03 and 2.08 Å (104° apart) and 1 K at 3.77 Å"}, "lowest_mixture_of_other_formulas": [{"formula": "S", "share_of_atoms": 0.444}, {"formula": "K2S5", "space_group": "P2_12_12_1", "share_of_atoms": 0.389, "formation_energy_eV_per_atom": -0.723, "structure_is_from": "the Materials Project"}, {"formula": "PtS2", "space_group": "P-3m1", "share_of_atoms": 0.167, "formation_energy_eV_per_atom": -0.444, "structure_is_from": "the Materials Project"}], "energy_above_that_mixture_meV_per_atom": 15}, "measured": ["Measured: volume 27.53 Å³/atom (diffraction)."], "notes_on_the_results": {"notes": ["Started from a learned potential's guess instead, DFT ends with 28 of the 36 atoms over 0.15 Å from the places that are given, by up to 0.73 Å for S, in a cell that is strained by up to 6%. That is 6 meV lower for all 36 atoms together, though on another k-mesh.", "The relaxed crystal is itself among the listed phases, one from the Materials Project, and the Materials Project or the COD lists a sample in its space group.", "No moments survive from a start with parallel spins.", "The band gap is indirect, from Γ to the zone-boundary point k = (0.5, 0.5, −0.5). The least direct gap lies at a point near k = (0.47, 0.43, 0.37). Here k is in the reciprocal axes of the conventional cell."]}, "run_times": {"relaxation_and_ground_state": ["The learned potential PET-MAD, first guess at the structure, which DFT may not use (36 atoms): 17 s on 4 vCPUs (Intel Xeon).", "r²SCAN+rVV10 single point, 4 runs (36 atoms): from 20 s (16 k-points, spin-polarised) to 32 s (48 k-points) on 16 vCPUs (AMD EPYC), summing to 1.8 min.", "r²SCAN+rVV10 single point (36 atoms, 9 k-points): 24 s on 4 vCPUs (AMD EPYC).", "r²SCAN+rVV10 relaxation, 4 runs (36 atoms): from 15 s (16 k-points, 2 steps) to 49 s (16 k-points, 12 steps) on 16 vCPUs (AMD EPYC), summing to 2.0 min.", "r²SCAN+rVV10 single point with band energies, 3 runs (36 atoms, 16 k-points): from 38 s (bands at 30 k-points) to 52 s (bands at 49 k-points) on 16 vCPUs (AMD EPYC), summing to 2.1 min.", "r²SCAN+rVV10+SOC single point with band energies (36 atoms, 9 k-points, bands at 11 k-points): 49 s on 16 vCPUs (AMD EPYC).", "Together these used 1.8 vCPU-hours."]}}